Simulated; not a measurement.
{"formula": "Sc3CuAl3Sn2", "space_group": "P-62m", "property": "electric field gradients and quadrupole couplings", "method": {"name": "r²SCAN", "program": "dft", "known_error": "In our tests on 74 crystals, 83 quadrupole couplings of various elements lay typically 10% from the measured ones, and within 25% four times in five, though small ones can be far off."}, "notes": ["The gradients are for atoms at rest. Vzz is the tensor's principal value of largest size. A coupling is the size of eQVzz/h, for the isotope's tabulated quadrupole moment Q (Stone, IAEA, INDC(NDS)-0833, 2021).", "Spin–orbit coupling is left out, which can move the gradients at and beside Sn. In our tests it moved some heavy elements' by next to nothing, and Bi's in Bi₂Se₃ by over half."], "caution": "Some of these results are doubtful; see the notes after them.", "structure": {"cell": {"a": 7.052, "c": 4.042}, "sites": [["Sc", "3f", 0.3841, 0, 0], ["Cu", "1a", 0, 0, 0], ["Al", "3g", 0.7743, 0, 0.5], ["Sn", "2d", "1/3", "2/3", 0.5]], "relaxed_in": "r²SCAN", "starting_structure": "a calculated one from the Alexandria database"}, "values": {"sites": {"Sc": {"Vzz_1e21_V_per_m2": -0.44, "asymmetry": 0.41, "isotope": "45Sc", "quadrupole_coupling_size_MHz": 2.35, "highest_NQR_line_MHz": 0.495}, "Cu": {"Vzz_1e21_V_per_m2": -1.79, "asymmetry": 0.0, "Vzz_axis": "along c", "isotope": "63Cu", "quadrupole_coupling_size_MHz": 9.5, "highest_NQR_line_MHz": 4.75}, "Al": {"Vzz_1e21_V_per_m2": 1.15, "asymmetry": 0.78, "isotope": "27Al", "quadrupole_coupling_size_MHz": 4.08, "highest_NQR_line_MHz": 1.12}, "Sn": {"Vzz_1e21_V_per_m2": -10.5, "asymmetry": 0.0}}}, "ground_state": {"method": "r²SCAN", "program": "dft", "energy_above_hull_meV_per_atom": 41, "magnetic_order": "none"}, "notes_on_the_results": {"notes": ["By Löwdin's projections, Cu's d orbitals hold 9.68 electrons, and dxy + dx²−y² − (dxz + dyz)/2 − dz² is +0.01, with z along the axis of Vzz. These counts move charge from anions to cations, so they compare only between sites with like neighbours, and to about 0.03 electron. A positive imbalance makes Vzz more positive, but uneven p orbitals, which aren't counted, often outweigh it.", "At Sc, Al and Sn, a coarser mesh of k-points may change the gradient by up to a quarter, or by 0.04 × 10²¹ V/m² where it is small."]}, "run_times": {"this_property": ["r²SCAN single point with electric field gradients (9 atoms, 2,880 k-points): 12 s on 16 vCPUs (AMD EPYC).", "r²SCAN single point with electric field gradients (9 atoms, 1,296 k-points): 34 s on 4 vCPUs (AMD EPYC).", "r²SCAN single point (9 atoms, 588 k-points): 25 s on 4 vCPUs (AMD EPYC).", "Together these used 7.1 vCPU-minutes."]}}